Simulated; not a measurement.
{"formula": "NiPd(NH3)4(C2O4)2·4H2O", "space_group": "I222", "property": "magnetic ordering temperature, exchange couplings and magnons", "method": {"name": "r²SCAN+U+rVV10 (U = 2.4 eV on Ni) fit to collinear orders' energies, with a classical Monte Carlo", "program": "The DFT code and UppASD 6.0.2", "known_error": "On oxides and fluorides with a U it was mostly too low, and came within a quarter of the measured ordering temperature for 7 of 9 in our first test but only 1 of 11 in a second, where it gave 0.1 to 2 times the measured one, and it was far too high for a ferromagnetic iodide."}, "notes": ["These values belong to the calculated collinear order, which may well not be the real one, and another order would have others.", "The couplings are from the energies of collinear orders, with the relaxed crystal held. 8 runs were made, in cells of up to 84 atoms. The k-meshes have 15 to 25 points.", "The model leaves out anisotropy, which can hold a collinear order against a small gain.", "The Curie–Weiss temperature is much rougher than an ordering temperature, and can have the wrong sign where couplings compete.", "A coupling's neighbours are the number of such pairs that an atom of its first site has, on average.", "With the same couplings, quantum spins S would have mean-field and Curie–Weiss temperatures (S + 1)/S times as large as these classical ones.", "With a U the couplings and magnons may still be too strong. Classical spins order too low, which can hide that in the temperature.", "The remaining notes are on the crystal's structure and ground state.", "In our tests on oxides of divalent Mn or Ni, the gap in r²SCAN with a U was mostly too narrow, by up to 1.8 eV.", "r²SCAN+U+rVV10 can choose the wrong magnetic order, or give one to a crystal that really has none."], "caution": "Some of these results are doubtful; see the notes after them.", "values": {"curie_temperature_K": null, "mean_field_temperature_K": null, "curie_weiss_temperature_K": -1.5, "model_keeps_the_order": false, "magnon_bandwidth_meV": null, "mean_spins_with_what_they_induce_μB": {"Ni": 2.0}, "chief_couplings": [{"pair": "Ni–Ni", "distance_Å": 7.07, "neighbours": 2, "J_meV": -0.19}, {"pair": "Ni–Ni", "distance_Å": 9.0, "neighbours": 8, "J_meV": 0.0}]}, "structure": {"cell": {"a": 7.108, "b": 7.07, "c": 14.952}, "sites": [["N", "8k", 0.002, 0.2084, 0.5954], ["H", "8k", 0.001, 0.3605, 0.9454], ["H", "8k", 0.0121, 0.1496, 0.6576], ["H", "8k", 0.1102, 0.4969, 0.1885], ["H", "8k", 0.1166, 0.2905, 0.4059], ["H", "8k", 0.1142, 0.2978, 0.5885], ["Ni", "2a", 0, 0, 0], ["Pd", "2c", 0, 0, 0.5], ["C", "8k", 0.1096, 0.0034, 0.8205], ["O", "4g", 0, 0.2838, 0], ["O", "4j", 0, 0.5, 0.1487], ["O", "8k", 0.1882, 0.0098, 0.7466], ["O", "8k", 0.1891, 0.0023, 0.8966]], "relaxed_in": "r²SCAN+U+rVV10 (U = 2.4 eV on Ni)", "starting_structure": "a calculated one from the Materials Project"}, "ground_state": {"method": "r²SCAN+U+rVV10", "program": "dft", "energy_above_hull_meV_per_atom": 50, "magnetic_order": "ferromagnetic", "kind_of_order_is_decided_in_this_method": false}, "notes_on_the_results": {"notes": ["They are fitted to E = −Σ J e·e over pairs of unit vectors, so a positive J favours parallel spins. There are 3 couplings, out to 9.0 Å, which take in those of longer bonds. Of the couplings, 1 is too small to tell from none, and taken as none. The fit misses the energies by 0.00 meV per spin, where those energies span 0.38 meV per spin. One of the orders lies 0.38 meV per spin below the calculated order.", "All of one atom's couplings add up to: Ni −0.38 meV.", "Cooled in UppASD, the model ends in a spiral or canted state, 0.38 meV per spin below this order. In that state the Ni–Ni pairs at 7.07 Å that are parallel in this order have a mean cosine of −1.00, and the Ni–Ni pairs at 9.00 Å that are parallel in this order have a mean cosine of 0.00.", "In a classical Monte Carlo (UppASD) it is disordered even at a twenty-fifth of the 1.5 K of mean field, so no ordering temperature or magnons are given. Its couplings of over a twentieth of the strongest join the spins only into chains.", "The remaining notes are on the crystal's structure and ground state.", "The magnetic order is undecided, since the lowest states are too close to rank with confidence. The spins lie 7.1 Å or more apart and hardly couple, so they would be paramagnetic at all but the lowest temperatures."]}, "run_times": {"this_property": ["r²SCAN+U+rVV10 single point, 8 runs (84 atoms, spin-polarised): from 24 s (15 k-points) to 76 s (25 k-points) on 16 vCPUs (Intel Xeon), summing to 6.3 min.", "UppASD, classical Heisenberg Monte Carlo temperature scan with the model's ground state (1 spin and 5 couplings per cell, supercells of some thousands of spins): 18 s on 16 vCPUs (AMD EPYC).", "Together these used 1.8 vCPU-hours."]}}